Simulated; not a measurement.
{"material": "amorphous SiO₂/largely crystalline HfO₂ with an oxide layer of 75% Mg and 25% Zr", "family": "dipole layers between amorphous silica and largely crystalline hafnia", "design": {"dopant": "Zr", "codopant": "Mg", "share": 75}, "added_cations_1e14_per_cm2": {"Mg": 5.44, "Zr": 1.81}, "method": "Learned potentials made this structure. NEP89 quenched the two films, and PET-MAD relaxed them, and then, with every mass set to 25 u, melted the middle of the stack at 5000 K, held it at 3200 K for 4.5 ps, cooled it to 1400 K in 9 ps and then to 100 K, and relaxed it. r²SCAN at 500 eV (PAW, Γ point, dipole correction) then relaxed it for up to 12 steps, towards 0.12 eV/Å. Atoms tagged 0 stayed where the potentials put them, and those tagged 2 moved as one body. The undoped stacks' and crystalline oxides' values were calculated beforehand in the DFT code, with the same PAW files. A threshold shift is the vacuum step of a blank, which is the same stack with a layer of HfO₂, less this stack's.", "check_against_measurements": "This method missed its check: for six elements, differences between mean shifts were 0.32 V off, where 0.25 was allowed and predicting no change gives 0.44. That supports a large change's direction, and not its size. The other quantities are unchecked. No measured shift was compared for Zr.", "limits": "There is no silicon channel, gate metal or fixed charge, and the layer was put at the interface by hand. The potentials have no explicit long-range electrostatics. PET-MAD's energies favour large dipoles more than r²SCAN's do, so it probably exaggerates differences between layers. The slab's free faces can set its gap. The melt's height is fixed by an assumed volume for each oxide, which the added thickness mostly repeats.", "note": "This is one small glass. Its step scatters from glass to glass by 0.6 to 1.2 V, depending on the layer, so only the mean of many is a prediction. A state's shares are as the DFT code divides it among the atoms, and another division would give other shares.", "zero_of_the_shifts": "The blank only adds HfO₂ to HfO₂, which should shift nothing, yet its vacuum step lies 0.26 ± 0.05 V from that of the stack with no layer, for an unknown cause. So the zero of these shifts is unsure by about that much, and those from the blank were mostly more negative than the measured ones. This layer's mean shift is negative from the blank and positive from the stack with no layer, so the calculation doesn't show which way it moves a threshold.", "threshold_shift_of_all_cells_V": {"mean": -0.155, "standard_error": 0.074, "cells": 128, "mean_from_the_stack_with_no_layer": 0.11}, "r2SCAN": {"vacuum_step_hafnia_less_silica_eV": -1.356, "slab_gap_eV": 4.429, "highest_filled_state_shares": {"O": 0.94, "Si": 0.04, "Hf": 0.0, "Mg": 0.02, "Zr": 0.0}, "lowest_empty_state_shares": {"O": 0.44, "Si": 0.0, "Hf": 0.5, "Mg": 0.03, "Zr": 0.03}, "threshold_shift_V": 0.583, "largest_force_left_eV_per_angstrom": 0.432, "dopants": {"Mg": {"effective_coordination_number": 3.91, "oxygen_bond_angstrom": 2.029, "share_of_its_oxygens_on_Si": 0.62, "share_of_its_oxygens_on_Hf": 0.31}, "Zr": {"effective_coordination_number": 5.46, "oxygen_bond_angstrom": 2.101, "share_of_its_oxygens_on_Si": 0.6, "share_of_its_oxygens_on_Hf": 0.3}}, "Si_O_Si_bridges": 40, "oxygens_on_one_Si": 16, "O_O_bonds": 0}, "structure_from_the_learned_potentials": {"cell_angstrom": [10.5, 10.5, 28.0], "elements": "O O O O O O Si O O O O Si O Si O O O O O O Si Si O O O Si O O Si Si O O Si O O O Si Si O O O Si O Si O Si O O O O O Si Si Si O O Si Si O Si O Si O Si O O O Si O O O Si O O O Hf O O O Hf Hf Hf O O O Hf Hf O O O O O O O O O O O Hf O O Hf O Hf O Hf O O Hf Hf O O Hf O O Hf Hf Hf O O O O O Hf Hf Hf O O O O O O Hf O O O Hf Hf O O Hf Hf O O Mg Mg Mg O Mg O Mg Zr O Zr O O O O O O Mg O", "tags": "100011010110110101000100011010111101001101001011100110001101101100100010121122221211212212122221111112212112212121122112222121111212211211122212111111111111111111", "positions_angstrom": [[1.144, 3.24, 15.63], [0.661, 9.747, 8.018], [6.392, 0.08, 5.753], [7.056, 6.276, 7.643], [7.612, 0.156, 15.623], [6.626, 4.453, 9.584], [3.548, 4.322, 8.265], [2.24, 1.43, 13.934], [1.014, 5.761, 5.395], [1.82, 9.149, 10.513], [6.058, 8.196, 12.955], [2.032, 4.522, 5.694], [4.598, 6.84, 11.361], [6.959, 9.439, 9.76], [0.21, 8.219, 5.9], [8.729, 2.042, 9.296], [8.786, 9.761, 6.743], [3.615, 5.371, 9.472], [6.623, 9.384, 8.167], [3.448, 2.837, 8.912], [7.683, 5.137, 8.574], [6.177, 7.195, 11.691], [4.848, 4.446, 7.295], [6.923, 8.059, 5.818], [3.56, 4.6, 5.042], [10.216, 6.422, 9.377], [4.938, 4.219, 11.496], [0.083, 6.417, 7.806], [1.544, 10.211, 9.298], [8.781, 2.547, 7.767], [6.835, 7.939, 10.405], [10.477, 4.593, 12.46], [3.497, 0.418, 14.09], [4.197, 0.598, 15.553], [0.452, 0.403, 5.64], [2.591, 5.102, 11.963], [10.4, 6.648, 6.196], [6.131, 1.59, 6.32], [0.816, 5.53, 10.137], [1.048, 7.123, 12.222], [1.228, 3.154, 5.245], [1.026, 5.524, 11.769], [7.602, 1.926, 6.88], [0.953, 1.858, 6.206], [10.165, 7.867, 10.127], [5.069, 4.354, 5.689], [8.751, 5.795, 9.589], [5.975, 10.357, 10.684], [7.367, 3.172, 11.816], [2.431, 1.623, 6.815], [10.278, 2.245, 7.26], [0.909, 1.887, 14.776], [9.382, 0.838, 10.193], [3.51, 1.493, 8.008], [5.62, 2.829, 5.368], [5.017, 1.381, 7.474], [9.047, 7.004, 15.448], [6.53, 4.374, 11.218], [8.871, 6.285, 5.71], [3.886, 5.383, 11.068], [0.494, 0.792, 9.951], [7.275, 6.494, 6.051], [6.942, 5.788, 11.967], [0.587, 8.414, 11.363], [2.263, 4.556, 7.306], [8.531, 4.134, 7.635], [8.487, 10.022, 9.862], [10.399, 9.663, 6.572], [6.222, 5.468, 5.296], [3.064, 0.186, 8.817], [10.375, 9.466, 12.363], [7.186, 9.444, 6.632], [4.316, 6.144, 15.363], [4.054, 10.285, 22.946], [0.804, 9.266, 18.745], [9.395, 8.162, 18.854], [9.291, 2.638, 20.944], [7.551, 7.845, 22.9], [7.557, 10.288, 22.948], [5.802, 3.886, 22.528], [5.818, 2.907, 18.686], [7.553, 1.227, 21.423], [9.274, 9.637, 17.418], [7.46, 1.546, 19.294], [4.052, 2.592, 22.895], [0.341, 0.367, 17.559], [4.057, 6.472, 21.422], [9.304, 0.108, 21.134], [2.212, 6.141, 17.233], [4.051, 5.035, 22.954], [0.415, 0.454, 15.469], [2.297, 2.632, 20.943], [0.557, 5.032, 22.958], [9.299, 7.886, 20.943], [5.806, 0.109, 21.131], [7.514, 4.047, 19.002], [9.241, 1.678, 17.417], [8.986, 7.162, 17.116], [2.35, 2.625, 18.876], [7.668, 6.732, 19.312], [9.274, 4.498, 17.255], [5.806, 9.137, 22.52], [5.8, 2.635, 20.94], [4.263, 5.665, 17.353], [7.552, 5.037, 22.958], [9.346, 3.053, 18.819], [3.956, 9.187, 19.147], [0.547, 2.59, 22.899], [9.301, 3.887, 22.533], [5.813, 8.234, 18.909], [5.805, 5.356, 21.138], [3.874, 3.882, 18.395], [7.554, 6.475, 21.428], [4.038, 6.652, 19.202], [7.382, 0.17, 13.315], [2.308, 9.134, 22.521], [0.558, 6.469, 21.426], [7.576, 0.235, 17.701], [7.575, 9.261, 19.17], [2.313, 7.881, 20.936], [7.546, 2.594, 22.901], [4.061, 7.843, 22.894], [9.305, 5.36, 21.146], [2.27, 7.822, 18.713], [4.053, 1.223, 21.421], [0.655, 4.91, 16.633], [0.497, 6.814, 19.29], [5.988, 1.689, 17.112], [0.483, 1.52, 19.324], [0.562, 7.84, 22.892], [6.376, 3.209, 14.513], [2.305, 5.354, 21.136], [9.305, 9.138, 22.526], [2.913, 8.802, 16.873], [10.439, 6.204, 15.26], [0.555, 10.281, 22.951], [7.564, 5.61, 17.613], [3.975, 10.476, 17.595], [5.9, 6.921, 17.424], [2.302, 0.106, 21.132], [0.553, 1.222, 21.425], [2.303, 3.886, 22.528], [4.171, 1.446, 19.229], [5.806, 7.884, 20.936], [3.287, 7.852, 15.153], [6.909, 1.254, 11.762], [9.278, 3.153, 12.44], [0.833, 3.884, 18.469], [6.021, 5.064, 14.96], [8.902, 8.405, 14.615], [4.803, 9.59, 12.191], [9.365, 0.018, 13.72], [7.67, 6.106, 15.341], [6.118, 1.422, 14.961], [10.08, 2.003, 13.833], [9.046, 1.247, 11.709], [4.8, 0.86, 13.165], [5.814, 9.628, 17.375], [3.337, 9.335, 13.732], [2.268, 1.192, 17.45], [7.055, 8.972, 14.456], [5.929, 4.434, 17.043]]}, "structure_after_r2SCAN": {"cell_angstrom": [10.5, 10.5, 28.0], "elements": "O O O O O O Si O O O O Si O Si O O O O O O Si Si O O O Si O O Si Si O O Si O O O Si Si O O O Si O Si O Si O O O O O Si Si Si O O Si Si O Si O Si O Si O O O Si O O O Si O O O Hf O O O Hf Hf Hf O O O Hf Hf O O O O O O O O O O O Hf O O Hf O Hf O Hf O O Hf Hf O O Hf O O Hf Hf Hf O O O O O Hf Hf Hf O O O O O O Hf O O O Hf Hf O O Hf Hf O O Mg Mg Mg O Mg O Mg Zr O Zr O O O O O O Mg O", "tags": "100011010110110101000100011010111101001101001011100110001101101100100010121122221211212212122221111112212112212121122112222121111212211211122212111111111111111111", "positions_angstrom": [[1.614, 3.469, 15.175], [0.661, 9.747, 8.018], [6.392, 0.08, 5.753], [7.056, 6.276, 7.643], [8.542, 0.982, 15.261], [6.55, 4.546, 9.544], [3.548, 4.322, 8.265], [2.697, 1.726, 13.477], [1.014, 5.761, 5.395], [1.853, 9.081, 10.397], [6.302, 8.068, 13.052], [2.032, 4.522, 5.694], [4.68, 6.751, 11.424], [7.087, 9.406, 9.727], [0.21, 8.219, 5.9], [8.734, 1.99, 9.279], [8.786, 9.761, 6.743], [3.647, 5.354, 9.49], [6.623, 9.384, 8.167], [3.448, 2.837, 8.912], [7.683, 5.137, 8.574], [6.237, 7.156, 11.724], [4.848, 4.446, 7.295], [6.923, 8.059, 5.818], [3.56, 4.6, 5.042], [10.24, 6.369, 9.384], [4.995, 4.154, 11.504], [0.083, 6.417, 7.806], [1.563, 10.208, 9.282], [8.781, 2.547, 7.767], [6.878, 7.934, 10.443], [10.474, 4.736, 12.49], [4.005, 0.833, 13.75], [4.702, 1.092, 15.21], [0.452, 0.403, 5.64], [2.632, 5.028, 11.968], [10.4, 6.648, 6.196], [6.131, 1.59, 6.32], [0.853, 5.478, 10.127], [1.221, 7.139, 12.156], [1.228, 3.154, 5.245], [1.093, 5.544, 11.759], [7.602, 1.926, 6.88], [0.953, 1.858, 6.206], [10.172, 7.788, 10.16], [5.069, 4.354, 5.689], [8.77, 5.742, 9.599], [6.214, 10.417, 10.627], [7.544, 3.221, 11.557], [2.431, 1.623, 6.815], [10.278, 2.245, 7.26], [1.359, 2.08, 14.349], [9.425, 0.796, 10.165], [3.51, 1.493, 8.008], [5.62, 2.829, 5.368], [5.017, 1.381, 7.474], [9.634, 7.273, 15.151], [6.562, 4.381, 11.163], [8.871, 6.285, 5.71], [3.936, 5.324, 11.087], [0.536, 0.804, 9.96], [7.275, 6.494, 6.051], [6.99, 5.732, 12.04], [0.673, 8.392, 11.304], [2.263, 4.556, 7.306], [8.531, 4.134, 7.635], [8.642, 9.928, 9.761], [10.399, 9.663, 6.572], [6.222, 5.468, 5.296], [3.064, 0.186, 8.817], [10.512, 9.49, 12.268], [7.186, 9.444, 6.632], [4.982, 6.366, 14.985], [4.761, 10.61, 22.556], [1.5, 9.547, 18.396], [10.096, 8.456, 18.47], [9.998, 2.963, 20.555], [8.257, 8.17, 22.511], [8.263, 10.612, 22.559], [6.508, 4.211, 22.139], [6.509, 3.189, 18.357], [8.26, 1.552, 21.034], [9.984, 9.925, 17.043], [8.132, 1.822, 18.9], [4.759, 2.917, 22.506], [1.077, 0.649, 17.208], [4.764, 6.797, 21.033], [10.01, 0.433, 20.745], [2.895, 6.422, 16.801], [4.758, 5.36, 22.564], [1.09, 0.689, 15.187], [3.004, 2.957, 20.554], [1.264, 5.357, 22.569], [10.005, 8.211, 20.553], [6.512, 0.434, 20.742], [8.228, 4.319, 18.662], [9.989, 1.973, 17.134], [9.6, 7.417, 16.806], [3.065, 2.912, 18.506], [8.317, 7.033, 18.94], [9.968, 4.796, 16.887], [6.513, 9.462, 22.131], [6.506, 2.96, 20.551], [4.944, 5.916, 16.958], [8.258, 5.362, 22.568], [10.105, 3.383, 18.455], [4.818, 9.539, 18.697], [1.254, 2.915, 22.509], [10.007, 4.212, 22.143], [6.545, 8.499, 18.472], [6.512, 5.681, 20.749], [4.568, 4.178, 18.047], [8.26, 6.8, 21.039], [4.731, 6.969, 18.795], [7.345, 0.034, 13.356], [3.014, 9.459, 22.132], [1.264, 6.794, 21.036], [8.322, 0.578, 17.274], [8.213, 9.586, 18.708], [3.02, 8.206, 20.547], [8.253, 2.918, 22.512], [4.767, 8.168, 22.504], [10.012, 5.684, 20.756], [2.972, 8.105, 18.3], [4.76, 1.548, 21.031], [1.321, 5.167, 16.186], [1.196, 7.108, 18.886], [6.553, 1.84, 16.842], [1.215, 1.853, 18.965], [1.269, 8.165, 22.503], [7.117, 3.425, 14.112], [3.012, 5.679, 20.746], [10.011, 9.463, 22.136], [3.608, 9.081, 16.528], [11.072, 6.581, 14.938], [1.262, 10.606, 22.562], [8.225, 5.832, 17.264], [4.737, 10.815, 17.172], [6.589, 7.167, 16.996], [3.008, 0.431, 20.743], [1.259, 1.547, 21.036], [3.01, 4.21, 22.139], [4.874, 1.762, 18.877], [6.513, 8.209, 20.547], [3.812, 8.078, 14.814], [6.962, 1.391, 11.652], [9.301, 3.272, 12.483], [1.566, 4.184, 18.022], [6.693, 5.308, 14.44], [9.208, 8.711, 14.522], [5.622, 9.822, 12.41], [9.505, 0.145, 13.58], [8.291, 6.33, 15.022], [6.706, 1.683, 14.682], [10.494, 2.055, 13.475], [8.999, 1.174, 11.687], [5.269, 1.342, 12.833], [6.615, 9.785, 16.544], [3.972, 9.704, 13.555], [3.003, 1.435, 17.146], [7.201, 8.75, 14.748], [6.613, 4.642, 16.698]]}, "run_times": ["melt and quench of 2 cells with the learned potential PET-MAD, 64 runs (162 atoms): 2,016 to 4,498 s each on 4 vCPUs (AMD EPYC, Intel Xeon).", "r²SCAN relaxation, 128 runs (162 atoms): 100 to 1,011 s each on 16 vCPUs (AMD EPYC, Intel Xeon).", "HSE06 single point, 4 runs (162 atoms): 415 to 846 s each on 16 vCPUs (AMD EPYC, Intel Xeon)."]}